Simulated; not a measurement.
{"series": "Quadrupole couplings: pairs of H in oxygen vacancies in amorphous In–Ga–Zn oxides with In:Zn = 2:1", "what_changes": "Ga's share of the cations, and the rate of cooling where the members' names differ in it", "about": "These values are gathered from the members' own records, and the series may have further members that aren't given here. A pair of members is compared in the methods that have both. The methods disagree on it if two put it in opposite orders, each by more than any stated margin, and it's otherwise too close to tell if one is within that margin. Signs are counted likewise. A percentage is null where the mean size is within the margin. Agreement between methods doesn't show that they're right.", "quantities": [{"quantity": "the mean over a film of the size of ²H's C_Q at a hydroxyl's H at charge +2, in MHz", "methods_and_checks": ["Plane-wave PAW DFT in VASP 6.6.1, with the potentials In_d, Ga_d_GW, Zn, O and H, at 450 eV, in a periodic amorphous cell of about 72 metal atoms, made self-consistent at the one k-point (¼, ¼, ¼). Each run begins with a rough one in PBEsol, which in a charged cell gives a BRMIX warning, as it starts from neutral atoms. Every run is a single point at a structure that r²SCAN relaxed in our DFT code, in a cell that a learned potential had quenched. A defect's structure is a minimum from a search about one site. It needn't be the lowest there, nor its charge the stable one. The cell has one defect for about 100 O, and a uniform background cancels any charge. Its O are matched to the perfect film's by the least movement, which also names any vacant site, and a distance from the defect is from the nearest of that site and its H. r²SCAN and LAK are meta-GGAs, and HSE06 is a screened hybrid. A quadrupole coupling, as NMR sees it, is C_Q = eQV_zz/h, where V_zz is the largest principal value in size of the electric field gradient at the nucleus, with the atoms at rest and no spin. η is that tensor's asymmetry, from 0 to 1, and near 1 the sign of C_Q means little. Q is 2.85783 for ²H, −25.58 for ¹⁷O, 772 for ¹¹⁵In, 107 for ⁷¹Ga and 122 for ⁶⁷Zn, in mb (Pyykkö, Mol. Phys. 116, 1328, 2018), the last good to 8%. The cores are frozen, so their polarisation is left out. The atoms described are any H, any hydroxyl's O, the nearest metal to any H on metal and, where electrons are trapped, the nearby metal or pair of metals whose spheres gain most s electrons in r²SCAN. Beside an H, those must also match the metals that hold the electrons in our DFT code. If that leaves no O or no metal, the most changed one is added, which is that within 4 Å whose 1s level the defect moves most, up or down. In, Ga and Zn count as bonded to O within 2.65, 2.35 and 2.5 Å, and to H within 2.45, 2.2 and 2.25, and H to O within 1.3. Against PySCF's r²SCAN with all electrons in 11 small molecules, the gradients at In, Ga and Zn were on average 10 to 12% too small with the usual potentials, and 2 to 4% with semicore ones, which free the next s and p shells. With either they were about 4% too small at O, and 3% too large at H. In four cells of amorphous InGaZnO₄, semicore potentials raised In's by 10%, Ga's by 9% and Zn's by 4%. No value here is corrected for that. In five defects' cells with the usual potentials, a cutoff of 600 eV or four k-points moved an element's in r²SCAN by under 1% on average. No larger cell was tried, and no second code has repeated a film. Against seven measured couplings of Zn, Ga and O in crystalline oxides and hydroxides, r²SCAN's median miss was 20%, which misses our bar of 15%, LAK's 20% and HSE06's 18%. r²SCAN's were 20 to 26% too small at three Ga, 43% at the one Zn, and up to 17% too large at three O. With semicore potentials, which we tried afterwards, its median miss was 18%. We found none at In or H, or in a film. Sites with no such form, which can be most of them, give no value. Two sites that lead to one form count once, and a quantity is over those that have it in all its methods. The methods share their atoms, so they can agree on a difference that is only the sample's scatter."], "members": [{"member": "In:Ga:Zn = 2:0:1, cooled at 30 K/ps", "note": "Over 8 values, with a standard error of about 0.019. In 2, the form leaves a lasting rearrangement of the film.", "r²SCAN": 0.248, "LAK": 0.247, "HSE06": 0.249}, {"member": "In:Ga:Zn = 2:1:1, cooled at 10 K/ps", "note": "Over 8 values, with a standard error of about 0.015. In 1, the form leaves a lasting rearrangement of the film.", "r²SCAN": 0.239, "LAK": 0.238, "HSE06": 0.24}, {"member": "In:Ga:Zn = 2:3:1, cooled at 10 K/ps", "note": "Over 8 values, with a standard error of about 0.009. In 1, the form leaves a lasting rearrangement of the film.", "r²SCAN": 0.263, "LAK": 0.263, "HSE06": 0.265}], "agreement": {"margin": 0.028, "all methods": {"on_each_member's_sign": {"agree": 3, "disagree": 0}, "on_each_pair's_order": {"agree": 0, "disagree": 0, "too_close_to_tell": 3}}, "LAK against r²SCAN": {"on_each_member's_sign": {"agree": 3, "disagree": 0}, "on_each_pair's_order": {"agree": 0, "disagree": 0, "too_close_to_tell": 3}, "mean_difference": -0.000667, "mean_absolute_difference_as_percent_of_the_mean_size": 0.3, "mean_absolute_difference_in_changes_between_members_as_percent_of_their_mean_size": null}, "HSE06 against r²SCAN": {"on_each_member's_sign": {"agree": 3, "disagree": 0}, "on_each_pair's_order": {"agree": 0, "disagree": 0, "too_close_to_tell": 3}, "mean_difference": 0.00133, "mean_absolute_difference_as_percent_of_the_mean_size": 0.5, "mean_absolute_difference_in_changes_between_members_as_percent_of_their_mean_size": null}}}, {"quantity": "the mean over a film of the size of ²H's C_Q at an H on metal at charge +2, in MHz", "methods_and_checks": ["Plane-wave PAW DFT in VASP 6.6.1, with the potentials In_d, Ga_d_GW, Zn, O and H, at 450 eV, in a periodic amorphous cell of about 72 metal atoms, made self-consistent at the one k-point (¼, ¼, ¼). Each run begins with a rough one in PBEsol, which in a charged cell gives a BRMIX warning, as it starts from neutral atoms. Every run is a single point at a structure that r²SCAN relaxed in our DFT code, in a cell that a learned potential had quenched. A defect's structure is a minimum from a search about one site. It needn't be the lowest there, nor its charge the stable one. The cell has one defect for about 100 O, and a uniform background cancels any charge. Its O are matched to the perfect film's by the least movement, which also names any vacant site, and a distance from the defect is from the nearest of that site and its H. r²SCAN and LAK are meta-GGAs, and HSE06 is a screened hybrid. A quadrupole coupling, as NMR sees it, is C_Q = eQV_zz/h, where V_zz is the largest principal value in size of the electric field gradient at the nucleus, with the atoms at rest and no spin. η is that tensor's asymmetry, from 0 to 1, and near 1 the sign of C_Q means little. Q is 2.85783 for ²H, −25.58 for ¹⁷O, 772 for ¹¹⁵In, 107 for ⁷¹Ga and 122 for ⁶⁷Zn, in mb (Pyykkö, Mol. Phys. 116, 1328, 2018), the last good to 8%. The cores are frozen, so their polarisation is left out. The atoms described are any H, any hydroxyl's O, the nearest metal to any H on metal and, where electrons are trapped, the nearby metal or pair of metals whose spheres gain most s electrons in r²SCAN. Beside an H, those must also match the metals that hold the electrons in our DFT code. If that leaves no O or no metal, the most changed one is added, which is that within 4 Å whose 1s level the defect moves most, up or down. In, Ga and Zn count as bonded to O within 2.65, 2.35 and 2.5 Å, and to H within 2.45, 2.2 and 2.25, and H to O within 1.3. Against PySCF's r²SCAN with all electrons in 11 small molecules, the gradients at In, Ga and Zn were on average 10 to 12% too small with the usual potentials, and 2 to 4% with semicore ones, which free the next s and p shells. With either they were about 4% too small at O, and 3% too large at H. In four cells of amorphous InGaZnO₄, semicore potentials raised In's by 10%, Ga's by 9% and Zn's by 4%. No value here is corrected for that. In five defects' cells with the usual potentials, a cutoff of 600 eV or four k-points moved an element's in r²SCAN by under 1% on average. No larger cell was tried, and no second code has repeated a film. Against seven measured couplings of Zn, Ga and O in crystalline oxides and hydroxides, r²SCAN's median miss was 20%, which misses our bar of 15%, LAK's 20% and HSE06's 18%. r²SCAN's were 20 to 26% too small at three Ga, 43% at the one Zn, and up to 17% too large at three O. With semicore potentials, which we tried afterwards, its median miss was 18%. We found none at In or H, or in a film. Sites with no such form, which can be most of them, give no value. Two sites that lead to one form count once, and a quantity is over those that have it in all its methods. The methods share their atoms, so they can agree on a difference that is only the sample's scatter."], "members": [{"member": "In:Ga:Zn = 2:0:1, cooled at 30 K/ps", "note": "Over 8 values, with a standard error of about 0.005. In 2, the form leaves a lasting rearrangement of the film.", "r²SCAN": 0.054, "LAK": 0.056, "HSE06": 0.055}, {"member": "In:Ga:Zn = 2:1:1, cooled at 10 K/ps", "note": "Over 8 values, with a standard error of about 0.009. In 1, the form leaves a lasting rearrangement of the film.", "r²SCAN": 0.049, "LAK": 0.05, "HSE06": 0.05}, {"member": "In:Ga:Zn = 2:3:1, cooled at 10 K/ps", "note": "Over 8 values, with a standard error of about 0.005. In 1, the form leaves a lasting rearrangement of the film.", "r²SCAN": 0.074, "LAK": 0.077, "HSE06": 0.076}], "agreement": {"margin": 0.012, "all methods": {"on_each_member's_sign": {"agree": 3, "disagree": 0}, "on_each_pair's_order": {"agree": 2, "disagree": 0, "too_close_to_tell": 1}}, "LAK against r²SCAN": {"on_each_member's_sign": {"agree": 3, "disagree": 0}, "on_each_pair's_order": {"agree": 2, "disagree": 0, "too_close_to_tell": 1}, "mean_difference": 0.002, "mean_absolute_difference_as_percent_of_the_mean_size": 3.4, "mean_absolute_difference_in_changes_between_members_as_percent_of_their_mean_size": 8.0}, "HSE06 against r²SCAN": {"on_each_member's_sign": {"agree": 3, "disagree": 0}, "on_each_pair's_order": {"agree": 2, "disagree": 0, "too_close_to_tell": 1}, "mean_difference": 0.00133, "mean_absolute_difference_as_percent_of_the_mean_size": 2.3, "mean_absolute_difference_in_changes_between_members_as_percent_of_their_mean_size": 4.0}}}, {"quantity": "the mean over a film of the size of ²H's C_Q at an H on metal at charge 0, in MHz", "methods_and_checks": ["Plane-wave PAW DFT in VASP 6.6.1, with the potentials In_d, Ga_d_GW, Zn, O and H, at 450 eV, in a periodic amorphous cell of about 72 metal atoms, made self-consistent at the one k-point (¼, ¼, ¼). Each run begins with a rough one in PBEsol, which in a charged cell gives a BRMIX warning, as it starts from neutral atoms. Every run is a single point at a structure that r²SCAN relaxed in our DFT code, in a cell that a learned potential had quenched. A defect's structure is a minimum from a search about one site. It needn't be the lowest there, nor its charge the stable one. The cell has one defect for about 100 O, and a uniform background cancels any charge. Its O are matched to the perfect film's by the least movement, which also names any vacant site, and a distance from the defect is from the nearest of that site and its H. r²SCAN and LAK are meta-GGAs, and HSE06 is a screened hybrid. A quadrupole coupling, as NMR sees it, is C_Q = eQV_zz/h, where V_zz is the largest principal value in size of the electric field gradient at the nucleus, with the atoms at rest and no spin. η is that tensor's asymmetry, from 0 to 1, and near 1 the sign of C_Q means little. Q is 2.85783 for ²H, −25.58 for ¹⁷O, 772 for ¹¹⁵In, 107 for ⁷¹Ga and 122 for ⁶⁷Zn, in mb (Pyykkö, Mol. Phys. 116, 1328, 2018), the last good to 8%. The cores are frozen, so their polarisation is left out. The atoms described are any H, any hydroxyl's O, the nearest metal to any H on metal and, where electrons are trapped, the nearby metal or pair of metals whose spheres gain most s electrons in r²SCAN. Beside an H, those must also match the metals that hold the electrons in our DFT code. If that leaves no O or no metal, the most changed one is added, which is that within 4 Å whose 1s level the defect moves most, up or down. In, Ga and Zn count as bonded to O within 2.65, 2.35 and 2.5 Å, and to H within 2.45, 2.2 and 2.25, and H to O within 1.3. Against PySCF's r²SCAN with all electrons in 11 small molecules, the gradients at In, Ga and Zn were on average 10 to 12% too small with the usual potentials, and 2 to 4% with semicore ones, which free the next s and p shells. With either they were about 4% too small at O, and 3% too large at H. In four cells of amorphous InGaZnO₄, semicore potentials raised In's by 10%, Ga's by 9% and Zn's by 4%. No value here is corrected for that. In five defects' cells with the usual potentials, a cutoff of 600 eV or four k-points moved an element's in r²SCAN by under 1% on average. No larger cell was tried, and no second code has repeated a film. Against seven measured couplings of Zn, Ga and O in crystalline oxides and hydroxides, r²SCAN's median miss was 20%, which misses our bar of 15%, LAK's 20% and HSE06's 18%. r²SCAN's were 20 to 26% too small at three Ga, 43% at the one Zn, and up to 17% too large at three O. With semicore potentials, which we tried afterwards, its median miss was 18%. We found none at In or H, or in a film. Sites with no such form, which can be most of them, give no value. Two sites that lead to one form count once, and a quantity is over those that have it in all its methods. The methods share their atoms, so they can agree on a difference that is only the sample's scatter."], "members": [{"member": "In:Ga:Zn = 2:0:1, cooled at 30 K/ps", "note": "Over 16 values, with a standard error of about 0.003. In 2, the form relaxes to another structure in HSE06. In 4, the form leaves a lasting rearrangement of the film.", "r²SCAN": 0.055, "LAK": 0.058, "HSE06": 0.057}, {"member": "In:Ga:Zn = 2:1:1, cooled at 10 K/ps", "note": "Over 16 values, with a standard error of about 0.005. In 4, the form leaves a lasting rearrangement of the film.", "r²SCAN": 0.059, "LAK": 0.061, "HSE06": 0.06}, {"member": "In:Ga:Zn = 2:3:1, cooled at 10 K/ps", "note": "Over 16 values, with a standard error of about 0.005. In 2, the form leaves a lasting rearrangement of the film.", "r²SCAN": 0.073, "LAK": 0.077, "HSE06": 0.075}], "agreement": {"margin": 0.008, "all methods": {"on_each_member's_sign": {"agree": 3, "disagree": 0}, "on_each_pair's_order": {"agree": 2, "disagree": 0, "too_close_to_tell": 1}}, "LAK against r²SCAN": {"on_each_member's_sign": {"agree": 3, "disagree": 0}, "on_each_pair's_order": {"agree": 2, "disagree": 0, "too_close_to_tell": 1}, "mean_difference": 0.003, "mean_absolute_difference_as_percent_of_the_mean_size": 4.8, "mean_absolute_difference_in_changes_between_members_as_percent_of_their_mean_size": 11.1}, "HSE06 against r²SCAN": {"on_each_member's_sign": {"agree": 3, "disagree": 0}, "on_each_pair's_order": {"agree": 2, "disagree": 0, "too_close_to_tell": 1}, "mean_difference": 0.00167, "mean_absolute_difference_as_percent_of_the_mean_size": 2.7, "mean_absolute_difference_in_changes_between_members_as_percent_of_their_mean_size": 5.6}}}, {"quantity": "the mean over a film of the size of ¹¹⁵In's C_Q at the nearest metal to an H on metal at charge 0, in MHz", "methods_and_checks": ["Plane-wave PAW DFT in VASP 6.6.1, with the potentials In_d, Ga_d_GW, Zn, O and H, at 450 eV, in a periodic amorphous cell of about 72 metal atoms, made self-consistent at the one k-point (¼, ¼, ¼). Each run begins with a rough one in PBEsol, which in a charged cell gives a BRMIX warning, as it starts from neutral atoms. Every run is a single point at a structure that r²SCAN relaxed in our DFT code, in a cell that a learned potential had quenched. A defect's structure is a minimum from a search about one site. It needn't be the lowest there, nor its charge the stable one. The cell has one defect for about 100 O, and a uniform background cancels any charge. Its O are matched to the perfect film's by the least movement, which also names any vacant site, and a distance from the defect is from the nearest of that site and its H. r²SCAN and LAK are meta-GGAs, and HSE06 is a screened hybrid. A quadrupole coupling, as NMR sees it, is C_Q = eQV_zz/h, where V_zz is the largest principal value in size of the electric field gradient at the nucleus, with the atoms at rest and no spin. η is that tensor's asymmetry, from 0 to 1, and near 1 the sign of C_Q means little. Q is 2.85783 for ²H, −25.58 for ¹⁷O, 772 for ¹¹⁵In, 107 for ⁷¹Ga and 122 for ⁶⁷Zn, in mb (Pyykkö, Mol. Phys. 116, 1328, 2018), the last good to 8%. The cores are frozen, so their polarisation is left out. The atoms described are any H, any hydroxyl's O, the nearest metal to any H on metal and, where electrons are trapped, the nearby metal or pair of metals whose spheres gain most s electrons in r²SCAN. Beside an H, those must also match the metals that hold the electrons in our DFT code. If that leaves no O or no metal, the most changed one is added, which is that within 4 Å whose 1s level the defect moves most, up or down. In, Ga and Zn count as bonded to O within 2.65, 2.35 and 2.5 Å, and to H within 2.45, 2.2 and 2.25, and H to O within 1.3. Against PySCF's r²SCAN with all electrons in 11 small molecules, the gradients at In, Ga and Zn were on average 10 to 12% too small with the usual potentials, and 2 to 4% with semicore ones, which free the next s and p shells. With either they were about 4% too small at O, and 3% too large at H. In four cells of amorphous InGaZnO₄, semicore potentials raised In's by 10%, Ga's by 9% and Zn's by 4%. No value here is corrected for that. In five defects' cells with the usual potentials, a cutoff of 600 eV or four k-points moved an element's in r²SCAN by under 1% on average. No larger cell was tried, and no second code has repeated a film. Against seven measured couplings of Zn, Ga and O in crystalline oxides and hydroxides, r²SCAN's median miss was 20%, which misses our bar of 15%, LAK's 20% and HSE06's 18%. r²SCAN's were 20 to 26% too small at three Ga, 43% at the one Zn, and up to 17% too large at three O. With semicore potentials, which we tried afterwards, its median miss was 18%. We found none at In or H, or in a film. Sites with no such form, which can be most of them, give no value. Two sites that lead to one form count once, and a quantity is over those that have it in all its methods. The methods share their atoms, so they can agree on a difference that is only the sample's scatter."], "members": [{"member": "In:Ga:Zn = 2:0:1, cooled at 30 K/ps", "note": "Over 12 values, with a standard error of about 29. In 2, the form relaxes to another structure in HSE06. In 3, the form leaves a lasting rearrangement of the film.", "r²SCAN": 240.0, "LAK": 239.0, "HSE06": 250.0}, {"member": "In:Ga:Zn = 2:1:1, cooled at 10 K/ps", "note": "Over 8 values, with a standard error of about 31. In 2, the form leaves a lasting rearrangement of the film.", "r²SCAN": 254.0, "LAK": 252.0, "HSE06": 267.0}, {"member": "In:Ga:Zn = 2:3:1, cooled at 10 K/ps", "note": "Over 5 values, with a standard error of about 30. In 1, the form leaves a lasting rearrangement of the film.", "r²SCAN": 236.0, "LAK": 233.0, "HSE06": 247.0}], "agreement": {"margin": 44.0, "all methods": {"on_each_member's_sign": {"agree": 3, "disagree": 0}, "on_each_pair's_order": {"agree": 0, "disagree": 0, "too_close_to_tell": 3}}, "LAK against r²SCAN": {"on_each_member's_sign": {"agree": 3, "disagree": 0}, "on_each_pair's_order": {"agree": 0, "disagree": 0, "too_close_to_tell": 3}, "mean_difference": -2.0, "mean_absolute_difference_as_percent_of_the_mean_size": 0.8, "mean_absolute_difference_in_changes_between_members_as_percent_of_their_mean_size": null}, "HSE06 against r²SCAN": {"on_each_member's_sign": {"agree": 3, "disagree": 0}, "on_each_pair's_order": {"agree": 0, "disagree": 0, "too_close_to_tell": 3}, "mean_difference": 11.3, "mean_absolute_difference_as_percent_of_the_mean_size": 4.7, "mean_absolute_difference_in_changes_between_members_as_percent_of_their_mean_size": null}}}, {"quantity": "the mean over a film of the size of ¹⁷O's C_Q at a hydroxyl's O at charge +2, in MHz", "methods_and_checks": ["Plane-wave PAW DFT in VASP 6.6.1, with the potentials In_d, Ga_d_GW, Zn, O and H, at 450 eV, in a periodic amorphous cell of about 72 metal atoms, made self-consistent at the one k-point (¼, ¼, ¼). Each run begins with a rough one in PBEsol, which in a charged cell gives a BRMIX warning, as it starts from neutral atoms. Every run is a single point at a structure that r²SCAN relaxed in our DFT code, in a cell that a learned potential had quenched. A defect's structure is a minimum from a search about one site. It needn't be the lowest there, nor its charge the stable one. The cell has one defect for about 100 O, and a uniform background cancels any charge. Its O are matched to the perfect film's by the least movement, which also names any vacant site, and a distance from the defect is from the nearest of that site and its H. r²SCAN and LAK are meta-GGAs, and HSE06 is a screened hybrid. A quadrupole coupling, as NMR sees it, is C_Q = eQV_zz/h, where V_zz is the largest principal value in size of the electric field gradient at the nucleus, with the atoms at rest and no spin. η is that tensor's asymmetry, from 0 to 1, and near 1 the sign of C_Q means little. Q is 2.85783 for ²H, −25.58 for ¹⁷O, 772 for ¹¹⁵In, 107 for ⁷¹Ga and 122 for ⁶⁷Zn, in mb (Pyykkö, Mol. Phys. 116, 1328, 2018), the last good to 8%. The cores are frozen, so their polarisation is left out. The atoms described are any H, any hydroxyl's O, the nearest metal to any H on metal and, where electrons are trapped, the nearby metal or pair of metals whose spheres gain most s electrons in r²SCAN. Beside an H, those must also match the metals that hold the electrons in our DFT code. If that leaves no O or no metal, the most changed one is added, which is that within 4 Å whose 1s level the defect moves most, up or down. In, Ga and Zn count as bonded to O within 2.65, 2.35 and 2.5 Å, and to H within 2.45, 2.2 and 2.25, and H to O within 1.3. Against PySCF's r²SCAN with all electrons in 11 small molecules, the gradients at In, Ga and Zn were on average 10 to 12% too small with the usual potentials, and 2 to 4% with semicore ones, which free the next s and p shells. With either they were about 4% too small at O, and 3% too large at H. In four cells of amorphous InGaZnO₄, semicore potentials raised In's by 10%, Ga's by 9% and Zn's by 4%. No value here is corrected for that. In five defects' cells with the usual potentials, a cutoff of 600 eV or four k-points moved an element's in r²SCAN by under 1% on average. No larger cell was tried, and no second code has repeated a film. Against seven measured couplings of Zn, Ga and O in crystalline oxides and hydroxides, r²SCAN's median miss was 20%, which misses our bar of 15%, LAK's 20% and HSE06's 18%. r²SCAN's were 20 to 26% too small at three Ga, 43% at the one Zn, and up to 17% too large at three O. With semicore potentials, which we tried afterwards, its median miss was 18%. We found none at In or H, or in a film. Sites with no such form, which can be most of them, give no value. Two sites that lead to one form count once, and a quantity is over those that have it in all its methods. The methods share their atoms, so they can agree on a difference that is only the sample's scatter."], "members": [{"member": "In:Ga:Zn = 2:0:1, cooled at 30 K/ps", "note": "Over 8 values, with a standard error of about 0.41. In 2, the form leaves a lasting rearrangement of the film.", "r²SCAN": 5.4, "LAK": 5.59, "HSE06": 5.48}, {"member": "In:Ga:Zn = 2:1:1, cooled at 10 K/ps", "note": "Over 8 values, with a standard error of about 0.27. In 1, the form leaves a lasting rearrangement of the film.", "r²SCAN": 5.88, "LAK": 6.08, "HSE06": 5.9}, {"member": "In:Ga:Zn = 2:3:1, cooled at 10 K/ps", "note": "Over 8 values, with a standard error of about 0.27. In 1, the form leaves a lasting rearrangement of the film.", "r²SCAN": 5.97, "LAK": 6.16, "HSE06": 6.0}], "agreement": {"margin": 0.58, "all methods": {"on_each_member's_sign": {"agree": 3, "disagree": 0}, "on_each_pair's_order": {"agree": 0, "disagree": 0, "too_close_to_tell": 3}}, "LAK against r²SCAN": {"on_each_member's_sign": {"agree": 3, "disagree": 0}, "on_each_pair's_order": {"agree": 0, "disagree": 0, "too_close_to_tell": 3}, "mean_difference": 0.193, "mean_absolute_difference_as_percent_of_the_mean_size": 3.4, "mean_absolute_difference_in_changes_between_members_as_percent_of_their_mean_size": null}, "HSE06 against r²SCAN": {"on_each_member's_sign": {"agree": 3, "disagree": 0}, "on_each_pair's_order": {"agree": 0, "disagree": 0, "too_close_to_tell": 3}, "mean_difference": 0.0433, "mean_absolute_difference_as_percent_of_the_mean_size": 0.8, "mean_absolute_difference_in_changes_between_members_as_percent_of_their_mean_size": null}}}, {"quantity": "the mean over a film of the size of ¹⁷O's C_Q at the most changed O within 4 Å at charge 0, in MHz", "methods_and_checks": ["Plane-wave PAW DFT in VASP 6.6.1, with the potentials In_d, Ga_d_GW, Zn, O and H, at 450 eV, in a periodic amorphous cell of about 72 metal atoms, made self-consistent at the one k-point (¼, ¼, ¼). Each run begins with a rough one in PBEsol, which in a charged cell gives a BRMIX warning, as it starts from neutral atoms. Every run is a single point at a structure that r²SCAN relaxed in our DFT code, in a cell that a learned potential had quenched. A defect's structure is a minimum from a search about one site. It needn't be the lowest there, nor its charge the stable one. The cell has one defect for about 100 O, and a uniform background cancels any charge. Its O are matched to the perfect film's by the least movement, which also names any vacant site, and a distance from the defect is from the nearest of that site and its H. r²SCAN and LAK are meta-GGAs, and HSE06 is a screened hybrid. A quadrupole coupling, as NMR sees it, is C_Q = eQV_zz/h, where V_zz is the largest principal value in size of the electric field gradient at the nucleus, with the atoms at rest and no spin. η is that tensor's asymmetry, from 0 to 1, and near 1 the sign of C_Q means little. Q is 2.85783 for ²H, −25.58 for ¹⁷O, 772 for ¹¹⁵In, 107 for ⁷¹Ga and 122 for ⁶⁷Zn, in mb (Pyykkö, Mol. Phys. 116, 1328, 2018), the last good to 8%. The cores are frozen, so their polarisation is left out. The atoms described are any H, any hydroxyl's O, the nearest metal to any H on metal and, where electrons are trapped, the nearby metal or pair of metals whose spheres gain most s electrons in r²SCAN. Beside an H, those must also match the metals that hold the electrons in our DFT code. If that leaves no O or no metal, the most changed one is added, which is that within 4 Å whose 1s level the defect moves most, up or down. In, Ga and Zn count as bonded to O within 2.65, 2.35 and 2.5 Å, and to H within 2.45, 2.2 and 2.25, and H to O within 1.3. Against PySCF's r²SCAN with all electrons in 11 small molecules, the gradients at In, Ga and Zn were on average 10 to 12% too small with the usual potentials, and 2 to 4% with semicore ones, which free the next s and p shells. With either they were about 4% too small at O, and 3% too large at H. In four cells of amorphous InGaZnO₄, semicore potentials raised In's by 10%, Ga's by 9% and Zn's by 4%. No value here is corrected for that. In five defects' cells with the usual potentials, a cutoff of 600 eV or four k-points moved an element's in r²SCAN by under 1% on average. No larger cell was tried, and no second code has repeated a film. Against seven measured couplings of Zn, Ga and O in crystalline oxides and hydroxides, r²SCAN's median miss was 20%, which misses our bar of 15%, LAK's 20% and HSE06's 18%. r²SCAN's were 20 to 26% too small at three Ga, 43% at the one Zn, and up to 17% too large at three O. With semicore potentials, which we tried afterwards, its median miss was 18%. We found none at In or H, or in a film. Sites with no such form, which can be most of them, give no value. Two sites that lead to one form count once, and a quantity is over those that have it in all its methods. The methods share their atoms, so they can agree on a difference that is only the sample's scatter."], "members": [{"member": "In:Ga:Zn = 2:0:1, cooled at 30 K/ps", "note": "Over 8 values, with a standard error of about 0.47. In 1, the form relaxes to another structure in HSE06. In 2, the form leaves a lasting rearrangement of the film.", "r²SCAN": 3.34, "LAK": 3.1, "HSE06": 3.51}, {"member": "In:Ga:Zn = 2:1:1, cooled at 10 K/ps", "note": "Over 8 values, with a standard error of about 0.34. In 2, the form leaves a lasting rearrangement of the film.", "r²SCAN": 2.66, "LAK": 2.52, "HSE06": 2.78}, {"member": "In:Ga:Zn = 2:3:1, cooled at 10 K/ps", "note": "Over 8 values, with a standard error of about 0.48. In 1, the form leaves a lasting rearrangement of the film.", "r²SCAN": 4.01, "LAK": 3.72, "HSE06": 4.19}], "agreement": {"margin": 0.67, "all methods": {"on_each_member's_sign": {"agree": 3, "disagree": 0}, "on_each_pair's_order": {"agree": 1, "disagree": 0, "too_close_to_tell": 2}}, "LAK against r²SCAN": {"on_each_member's_sign": {"agree": 3, "disagree": 0}, "on_each_pair's_order": {"agree": 1, "disagree": 0, "too_close_to_tell": 2}, "mean_difference": -0.223, "mean_absolute_difference_as_percent_of_the_mean_size": 6.7, "mean_absolute_difference_in_changes_between_members_as_percent_of_their_mean_size": 11.1}, "HSE06 against r²SCAN": {"on_each_member's_sign": {"agree": 3, "disagree": 0}, "on_each_pair's_order": {"agree": 2, "disagree": 0, "too_close_to_tell": 1}, "mean_difference": 0.157, "mean_absolute_difference_as_percent_of_the_mean_size": 4.7, "mean_absolute_difference_in_changes_between_members_as_percent_of_their_mean_size": 4.4}}}, {"quantity": "the mean over a film of the size of ⁶⁷Zn's C_Q at the nearest metal to an H on metal at charge 0, in MHz", "methods_and_checks": ["Plane-wave PAW DFT in VASP 6.6.1, with the potentials In_d, Ga_d_GW, Zn, O and H, at 450 eV, in a periodic amorphous cell of about 72 metal atoms, made self-consistent at the one k-point (¼, ¼, ¼). Each run begins with a rough one in PBEsol, which in a charged cell gives a BRMIX warning, as it starts from neutral atoms. Every run is a single point at a structure that r²SCAN relaxed in our DFT code, in a cell that a learned potential had quenched. A defect's structure is a minimum from a search about one site. It needn't be the lowest there, nor its charge the stable one. The cell has one defect for about 100 O, and a uniform background cancels any charge. Its O are matched to the perfect film's by the least movement, which also names any vacant site, and a distance from the defect is from the nearest of that site and its H. r²SCAN and LAK are meta-GGAs, and HSE06 is a screened hybrid. A quadrupole coupling, as NMR sees it, is C_Q = eQV_zz/h, where V_zz is the largest principal value in size of the electric field gradient at the nucleus, with the atoms at rest and no spin. η is that tensor's asymmetry, from 0 to 1, and near 1 the sign of C_Q means little. Q is 2.85783 for ²H, −25.58 for ¹⁷O, 772 for ¹¹⁵In, 107 for ⁷¹Ga and 122 for ⁶⁷Zn, in mb (Pyykkö, Mol. Phys. 116, 1328, 2018), the last good to 8%. The cores are frozen, so their polarisation is left out. The atoms described are any H, any hydroxyl's O, the nearest metal to any H on metal and, where electrons are trapped, the nearby metal or pair of metals whose spheres gain most s electrons in r²SCAN. Beside an H, those must also match the metals that hold the electrons in our DFT code. If that leaves no O or no metal, the most changed one is added, which is that within 4 Å whose 1s level the defect moves most, up or down. In, Ga and Zn count as bonded to O within 2.65, 2.35 and 2.5 Å, and to H within 2.45, 2.2 and 2.25, and H to O within 1.3. Against PySCF's r²SCAN with all electrons in 11 small molecules, the gradients at In, Ga and Zn were on average 10 to 12% too small with the usual potentials, and 2 to 4% with semicore ones, which free the next s and p shells. With either they were about 4% too small at O, and 3% too large at H. In four cells of amorphous InGaZnO₄, semicore potentials raised In's by 10%, Ga's by 9% and Zn's by 4%. No value here is corrected for that. In five defects' cells with the usual potentials, a cutoff of 600 eV or four k-points moved an element's in r²SCAN by under 1% on average. No larger cell was tried, and no second code has repeated a film. Against seven measured couplings of Zn, Ga and O in crystalline oxides and hydroxides, r²SCAN's median miss was 20%, which misses our bar of 15%, LAK's 20% and HSE06's 18%. r²SCAN's were 20 to 26% too small at three Ga, 43% at the one Zn, and up to 17% too large at three O. With semicore potentials, which we tried afterwards, its median miss was 18%. We found none at In or H, or in a film. Sites with no such form, which can be most of them, give no value. Two sites that lead to one form count once, and a quantity is over those that have it in all its methods. The methods share their atoms, so they can agree on a difference that is only the sample's scatter."], "members": [{"member": "In:Ga:Zn = 2:0:1, cooled at 30 K/ps", "note": "Over 4 values, with a standard error of about 3.6. In 1, the form leaves a lasting rearrangement of the film.", "r²SCAN": 24.2, "LAK": 24.6, "HSE06": 25.1}, {"member": "In:Ga:Zn = 2:1:1, cooled at 10 K/ps", "note": "Over 4 values, with a standard error of about 3.1.", "r²SCAN": 22.6, "LAK": 22.9, "HSE06": 23.2}], "agreement": {"margin": 5.1, "all methods": {"on_each_member's_sign": {"agree": 2, "disagree": 0}, "on_each_pair's_order": {"agree": 0, "disagree": 0, "too_close_to_tell": 1}}, "LAK against r²SCAN": {"on_each_member's_sign": {"agree": 2, "disagree": 0}, "on_each_pair's_order": {"agree": 0, "disagree": 0, "too_close_to_tell": 1}, "mean_difference": 0.35, "mean_absolute_difference_as_percent_of_the_mean_size": 1.5, "mean_absolute_difference_in_changes_between_members_as_percent_of_their_mean_size": null}, "HSE06 against r²SCAN": {"on_each_member's_sign": {"agree": 2, "disagree": 0}, "on_each_pair's_order": {"agree": 0, "disagree": 0, "too_close_to_tell": 1}, "mean_difference": 0.75, "mean_absolute_difference_as_percent_of_the_mean_size": 3.2, "mean_absolute_difference_in_changes_between_members_as_percent_of_their_mean_size": null}}}, {"quantity": "the mean over a film of the size of ⁷¹Ga's C_Q at the nearest metal to an H on metal at charge 0, in MHz", "methods_and_checks": ["Plane-wave PAW DFT in VASP 6.6.1, with the potentials In_d, Ga_d_GW, Zn, O and H, at 450 eV, in a periodic amorphous cell of about 72 metal atoms, made self-consistent at the one k-point (¼, ¼, ¼). Each run begins with a rough one in PBEsol, which in a charged cell gives a BRMIX warning, as it starts from neutral atoms. Every run is a single point at a structure that r²SCAN relaxed in our DFT code, in a cell that a learned potential had quenched. A defect's structure is a minimum from a search about one site. It needn't be the lowest there, nor its charge the stable one. The cell has one defect for about 100 O, and a uniform background cancels any charge. Its O are matched to the perfect film's by the least movement, which also names any vacant site, and a distance from the defect is from the nearest of that site and its H. r²SCAN and LAK are meta-GGAs, and HSE06 is a screened hybrid. A quadrupole coupling, as NMR sees it, is C_Q = eQV_zz/h, where V_zz is the largest principal value in size of the electric field gradient at the nucleus, with the atoms at rest and no spin. η is that tensor's asymmetry, from 0 to 1, and near 1 the sign of C_Q means little. Q is 2.85783 for ²H, −25.58 for ¹⁷O, 772 for ¹¹⁵In, 107 for ⁷¹Ga and 122 for ⁶⁷Zn, in mb (Pyykkö, Mol. Phys. 116, 1328, 2018), the last good to 8%. The cores are frozen, so their polarisation is left out. The atoms described are any H, any hydroxyl's O, the nearest metal to any H on metal and, where electrons are trapped, the nearby metal or pair of metals whose spheres gain most s electrons in r²SCAN. Beside an H, those must also match the metals that hold the electrons in our DFT code. If that leaves no O or no metal, the most changed one is added, which is that within 4 Å whose 1s level the defect moves most, up or down. In, Ga and Zn count as bonded to O within 2.65, 2.35 and 2.5 Å, and to H within 2.45, 2.2 and 2.25, and H to O within 1.3. Against PySCF's r²SCAN with all electrons in 11 small molecules, the gradients at In, Ga and Zn were on average 10 to 12% too small with the usual potentials, and 2 to 4% with semicore ones, which free the next s and p shells. With either they were about 4% too small at O, and 3% too large at H. In four cells of amorphous InGaZnO₄, semicore potentials raised In's by 10%, Ga's by 9% and Zn's by 4%. No value here is corrected for that. In five defects' cells with the usual potentials, a cutoff of 600 eV or four k-points moved an element's in r²SCAN by under 1% on average. No larger cell was tried, and no second code has repeated a film. Against seven measured couplings of Zn, Ga and O in crystalline oxides and hydroxides, r²SCAN's median miss was 20%, which misses our bar of 15%, LAK's 20% and HSE06's 18%. r²SCAN's were 20 to 26% too small at three Ga, 43% at the one Zn, and up to 17% too large at three O. With semicore potentials, which we tried afterwards, its median miss was 18%. We found none at In or H, or in a film. Sites with no such form, which can be most of them, give no value. Two sites that lead to one form count once, and a quantity is over those that have it in all its methods. The methods share their atoms, so they can agree on a difference that is only the sample's scatter."], "members": [{"member": "In:Ga:Zn = 2:1:1, cooled at 10 K/ps", "note": "Over 4 values, with a standard error of about 2.7. In 2, the form leaves a lasting rearrangement of the film.", "r²SCAN": 24.0, "LAK": 24.1, "HSE06": 24.6}, {"member": "In:Ga:Zn = 2:3:1, cooled at 10 K/ps", "note": "Over 9 values, with a standard error of about 2.3. In 1, the form leaves a lasting rearrangement of the film.", "r²SCAN": 18.7, "LAK": 18.7, "HSE06": 19.2}], "agreement": {"margin": 3.8, "all methods": {"on_each_member's_sign": {"agree": 2, "disagree": 0}, "on_each_pair's_order": {"agree": 1, "disagree": 0}}, "LAK against r²SCAN": {"on_each_member's_sign": {"agree": 2, "disagree": 0}, "on_each_pair's_order": {"agree": 1, "disagree": 0}, "mean_difference": 0.05, "mean_absolute_difference_as_percent_of_the_mean_size": 0.2, "mean_absolute_difference_in_changes_between_members_as_percent_of_their_mean_size": 1.9}, "HSE06 against r²SCAN": {"on_each_member's_sign": {"agree": 2, "disagree": 0}, "on_each_pair's_order": {"agree": 1, "disagree": 0}, "mean_difference": 0.55, "mean_absolute_difference_as_percent_of_the_mean_size": 2.6, "mean_absolute_difference_in_changes_between_members_as_percent_of_their_mean_size": 1.9}}}]}